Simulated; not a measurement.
{"formula": "Pd7InP2", "space_group": "I4/mmm", "property": "optical response and colour of a metal", "method": {"name": "r²SCAN", "program": "dft", "known_error": "In our tests on 21 metals, its reflectance near 633 nm missed the measured one by 4 percentage points in the median, but by 19 to 28 in copper, TiN and AuAl₂, and in an earlier test by 38 in VN."}, "notes": ["The spectrum is that of independent particles, without local fields or spin–orbit coupling. The free electrons' damping isn't calculated, but taken as 0.1 eV. The transitions between bands are smeared by 0.1 eV, and their lifetimes, which would smooth peaks and dips, are left out.", "A reflectance is a flat surface's at normal incidence, and the colour is that of its mirror reflection in daylight. They and ε are means over polarisations. The film is free-standing and has that mean ε, and the sunlight is AM1.5G. The sphere is far smaller than the wavelength, and a value for a range is a mean over photon energy.", "The lowest plasmon is taken as the first energy at which ε₁ rises through zero with an ε₂ under 2, or under 5 if that zero is sharp. The strongest peak of energy loss can lie far higher. Over 8 eV ε₁ often grazes zero, so the plasmon can be many eV wide, and another zero could have counted. Its energy hasn't been tested against measurement."], "structure": {"cell": {"a": 3.97, "c": 19.644}, "sites": [["Pd", "2a", 0, 0, 0], ["Pd", "4d", 0, 0.5, 0.25], ["Pd", "8g", 0, 0.5, 0.1063], ["In", "2b", 0, 0, 0.5], ["P", "4e", 0, 0, 0.1726]], "relaxed_in": "r²SCAN", "starting_structure": "a calculated one from the Alexandria database"}, "values": {"unscreened_plasma_energy_of_free_electrons_eV": 4.47, "least_unscreened_plasma_energy_over_polarisations_eV": 4.37, "polarisation_of_plasmon_and_onset": "none, as they are those of the mean ε", "lowest_plasmon_eV": 16.07, "interband_onset_eV": null, "reflectance_percent": {"450 nm": 49, "550 nm": 59, "633 nm": 62, "650 nm": 62}, "permittivity_at_633_nm": {"ε1": -7.3, "ε2": 21}, "interband_ε2": {"0.5 eV": 46, "0.75 eV": 30, "1 eV": 28, "1.25 eV": 39, "1.5 eV": 30, "2 eV": 20, "3 eV": 11, "5 eV": 7.0}, "plasmonic_quality_−ε1/ε2_at_633_nm": 0.34, "colour_CIELAB": {"L*": 81, "a*": 1, "b*": 9, "C*": 9}, "sunlight_absorbed_by_an_opaque_piece_percent": 40, "daylight_through_a_10_nm_film_percent": 27, "width_of_hyperbolic_range_eV": 0.0, "absorption_of_a_small_sphere_in_water_um2_per_um3": {"400 to 700 nm": 19, "700 to 1350 nm": 4.5}, "mean_interband_ε2_from_800_to_2500_nm": 34}, "ground_state": {"method": "r²SCAN", "program": "dft", "energy_above_hull_meV_per_atom": 22, "magnetic_order": "none"}, "notes_on_the_results": {"notes": ["The free electrons' plasma energy is 4.47 eV (4.5 across c and 4.4 along c). The mean ε₁ first rises through zero at 0.94 eV, but with an ε₂ of 30 that is too damped to count as a plasmon. The lowest zero that is sharp, or has little loss, is the plasmon at 16.07 eV.", "Up to 8 eV, the mean ε₂ of the transitions between bands has a local peak of 40 at 1.3 eV. It is already over 1 at 0.3 eV, the lowest energy that is looked at, so no onset is given. A clear window, in which it stays under 1 just above the plasmon, is looked for only where the plasmon lies under 5 eV.", "At 633 nm, depending on the polarisation, it reflects 61% across c and 65% along c, a contrast of 4 points.", "The absorption of a small sphere of it in water has no strong, clear peak between 0.5 and 5 eV, but rises to 64 μm² per μm³ by 5 eV. The sphere's plasmon needs ε₁ near −3.5 and a small ε₂.", "From 0.78 eV to 1.34 eV, ε₁ is negative for one polarisation and positive for another, and that is the widest of several such stretches. But to count as hyperbolic it has to be larger in size than ε₂ in both, and no such range is 0.05 eV wide. Within that stretch it comes nearest at 0.82 eV, where ε is −15 + 40i across c and 5.7 + 14i along c."]}, "run_times": {"this_property": ["r²SCAN single point with independent-particle optics (10 atoms, 512 k-points, 160 bands, k·p interpolation between the k-points): 2.5 min on 4 vCPUs (AMD EPYC)."]}}